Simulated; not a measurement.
{"formula": "Cs3Tl2NpSe6", "space_group": "C2/m", "property": "Bader charges", "method": {"name": "r²SCAN+rVV10, with Bader's analysis of the density", "program": "our DFT code", "known_error": "In our tests on over 100 crystals, our DFT code's and VASP's mean charges of an element differed by 0.01 e in the median, and by about 0.3 e at most, in perchlorates, where our DFT code's match a calculation with all the electrons."}, "notes": ["A Bader charge is not an oxidation state: in a salt it's usually smaller, and in an alloy it also counts how the atoms share the space.", "Our own script averages the atoms' charges, and gives any maximum of the density on a bond between two like atoms of a non-metal or metalloid to those atoms.", "Electrons between the atoms, as in an electride, count as an atom's unless the density has a maximum there.", "The values leave out spin–orbit coupling.", "The remaining notes are on the crystal's structure and ground state.", "A partly filled 5f shell has several states in r²SCAN, and a calculation can end in one that is up to 0.1 eV per atom above the lowest, with another gap and another ranking of the magnetic orders.", "The ground state's moments on neptunium are the spins alone, without the orbital moments that spin–orbit coupling brings. The real moments on neptunium, and their order, may be quite different, or they may vanish.", "r²SCAN puts the filled 5f levels of neptunium too high and the empty ones too low, which can close a gap, and then makes its magnetic order unreliable.", "r²SCAN+rVV10 can give a metal moments that are too large, or that the real one lacks, and can choose the wrong order."], "caution": "The crystal's structure or ground state is in some doubt; see the notes after the results.", "values": {"mean_charges_e": {"Cs": 0.77, "Tl": 0.75, "Np": 1.92, "Se": -0.96}, "mean_basin_volumes_Å3": {"Cs": 37.5, "Tl": 24.3, "Np": 20.6, "Se": 35.5}}, "structure": {"cell": {"a": 7.397, "b": 12.847, "c": 8.649, "beta": 106.22}, "sites": [["Cs", "2a", 0, 0, 0], ["Cs", "4g", 0, 0.3251, 0], ["Tl", "4h", 0, 0.1647, 0.5], ["Np", "2d", 0, 0.5, 0.5], ["Se", "4i", 0.2468, 0, 0.6937], ["Se", "8j", 0.2231, 0.3401, 0.6874]], "relaxed_in": "r²SCAN+rVV10", "starting_structure": "a calculated one from the Alexandria database"}, "ground_state": {"method": "r²SCAN+rVV10", "program": "our DFT code", "energy_above_hull_meV_per_atom": 93, "magnetic_order": "ferromagnetic", "kind_of_order_is_decided_in_this_method": false}, "notes_on_the_results": {"notes": ["The remaining notes are on the crystal's structure and ground state.", "The magnetic order is undecided, since an order that lay near or below parallel spins in rougher runs has no final run on this structure."]}, "run_times": {"this_property": ["Our DFT code, r²SCAN+rVV10 single point with Bader charges, with its SCF unconverged (24 atoms, 120 k-points, spin-polarised): 22 min on 16 vCPUs (Intel Xeon).", "Our DFT code, r²SCAN+rVV10 single point with Bader charges (24 atoms, 120 k-points, spin-polarised): 55 min on 32 vCPUs (Intel Xeon).", "Together these used 35 vCPU-hours."]}}